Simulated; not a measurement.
{"formula": "RbPuTe2", "space_group": "P6_3/mmc", "property": "magnetic ground state among collinear orders", "method": {"name": "r²SCAN+rVV10", "program": "dft", "known_error": "On compounds of Ce, Yb and the actinides in our tests, it told rightly whether a magnet has a net moment or is an antiferromagnet in 29 of 41, and gave moments to 30 of 43 that have no magnetic order."}, "notes": ["The moments are spins alone, and a site's is that within a sphere whose radius is about 0.4 of its atom's shortest bond.", "The values with spin–orbit coupling rest on a further run, with no atom moved and the spins started along c. All the others leave it out. A small change in an actinide's spin doesn't show that the coupling matters little.", "A partly filled 5f shell has several states in r²SCAN, and a calculation can end in one that is up to 0.1 eV per atom above the lowest, with another gap and another ranking of the magnetic orders.", "The moments on plutonium are the spins alone, without the orbital moment, which opposes the spin and is usually as large or larger. The real moments on plutonium, and their order, may be quite different, or they may vanish. With five 5f electrons plutonium's real moment is about 1 μB at most, and with six it is zero, so a larger spin here doesn't mean a larger real moment."], "caution": "Some of these results are doubtful; see the notes after them.", "values": {"magnetic_order": "ferromagnetic", "kind_of_order_is_decided_in_this_method": false, "net_moment_μB_per_formula_unit": 5.0, "magnetisation_T": 0.38, "site_moments_μB": {"Pu": 4.97, "Te": -0.08}, "with_spin_orbit": {"sizes_of_spin_moments_μB": {"Pu": 4.79}, "net_spin_moment_μB_per_formula_unit": 4.86}, "without_it_on_the_same_k_points": {"sizes_of_spin_moments_μB": {"Pu": 4.97}, "net_spin_moment_μB_per_formula_unit": 5.0}, "list_of_orders_from_another_structure_or_filling": [{"order": "spins opposed in none of the Pu–Pu pairs at 4.59 Å and all at 8.39 Å", "energy_meV_per_magnetic_atom": -0.1}, {"order": "spins opposed in none of the Pu–Pu pairs at 4.59 Å and half at 8.39 Å", "energy_meV_per_magnetic_atom": -0.1}, {"order": "spins opposed in half of the Pu–Pu pairs at 4.59 Å and all at 8.39 Å", "energy_meV_per_magnetic_atom": 0.0}, {"order": "parallel spins", "energy_meV_per_magnetic_atom": 0}, {"order": "spins opposed in all of the Pu–Pu pairs at 4.59 Å and all at 8.39 Å", "energy_meV_per_magnetic_atom": 8.8}]}, "structure": {"cell": {"a": 4.609, "c": 16.781}, "sites": [["Rb", "2c", "1/3", "2/3", 0.25], ["Pu", "2a", 0, 0, 0], ["Te", "4f", "1/3", "2/3", 0.6017]], "relaxed_in": "r²SCAN+rVV10", "starting_structure": "a calculated one from the Alexandria database"}, "ground_state": {"method": "r²SCAN+rVV10", "program": "dft", "energy_above_hull_meV_per_atom": 0}, "notes_on_the_results": {"notes": ["Opposed spins lay about as low or lower in the rougher runs, and that order may not have been relaxed in the structure by which parallel spins then gained, so the kind of order isn't decided.", "By their coarse meshes of k-points, the list's energies can be several meV off.", "The runs in the list of orders had another structure, spin state or filling of the orbitals than the ground state, so their energies don't measure the coupling of its spins.", "This is the lowest state found from 17 collinear starts. The list's distances and energies, per Pu, are from rougher runs with fewer k-points, on one structure close to the final one. With the two compared states relaxed and with the full k-points, the best other state (spins opposed in half of the pairs at 4.59 Å and all at 8.39 Å) lies 8.7 meV per Pu higher. The gap depends on the magnetic order: on the k-points of the final runs in r²SCAN+rVV10, an order with opposed spins at +8.7 meV per Pu has a gap about 0.4 eV wider than the given order's. The list leaves out further states, from +0.1 up.", "Parallel spins gain 91 meV per Pu on leaving the crystal's symmetry, under which the electrons share a degenerate level's orbitals equally. That comes from filling some of those orbitals rather than others, together with the distortion, and mostly from the filling if the atoms hardly move.", "Spin–orbit coupling, which the search of orders leaves out, splits an f shell's levels by itself, so the real crystal may gain nothing by distorting.", "A distortion to a lower symmetry strains the crystal by up to 1.0% and shifts atoms by up to 0.04 Å, which is averaged out in the structure that is given.", "In r²SCAN+rVV10, a gap as narrow as this crystal's is often half the real one, or less."]}}